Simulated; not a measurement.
{"material": "amorphous SiO₂/largely crystalline HfO₂ with an oxide layer of 75% Sr and 25% Ho", "family": "dipole layers between amorphous silica and largely crystalline hafnia", "design": {"dopant": "Sr", "codopant": "Ho", "share": 25}, "added_cations_1e14_per_cm2": {"Ho": 1.81, "Sr": 5.44}, "method": "Learned potentials made this structure. NEP89 quenched the two films, and PET-MAD relaxed them, and then, with every mass set to 25 u, melted the middle of the stack at 5000 K, held it at 3200 K for 4.5 ps, cooled it to 1400 K in 9 ps and then to 100 K, and relaxed it. r²SCAN in our DFT code at 500 eV (PAW, Γ point, dipole correction) then relaxed it for up to 12 steps, towards 0.12 eV/Å. Atoms tagged 0 stayed where the potentials put them, and those tagged 2 moved as one body. The undoped stacks' and crystalline oxides' values were calculated beforehand in our DFT code, with the same PAW files. A threshold shift is the vacuum step of a blank, which is the same stack with a layer of HfO₂, less this stack's. The learned potential is poor for open 4f shells, so it melted Y in place of Ho, and only the DFT relaxation tells the two apart. There Ho is trivalent, with its 4f electrons held in the core, so their levels are left out of the gap.", "check_against_measurements": "This method missed its check: for six elements, differences between mean shifts were 0.32 V off, where 0.25 was allowed and predicting no change gives 0.44. That supports a large change's direction, and not its size. The other quantities are unchecked. No measured shift was compared for Ho. Measured with Sr alone, in other stacks: the most negative of five caps of unknown dose (Kirsch et al., Applied Physics Letters, 2008), whose shifts were 0.25 to 0.6 V in size (Sivasubramani et al., VLSI Symposium 2007).", "limits": "There is no silicon channel, gate metal or fixed charge, and the layer was put at the interface by hand. The potentials have no explicit long-range electrostatics. PET-MAD's energies favour large dipoles more than r²SCAN's do, so it probably exaggerates differences between layers. The slab's free faces can set its gap. The melt's height is fixed by an assumed volume for each oxide, which the added thickness mostly repeats.", "note": "This is one small glass. Its step scatters from glass to glass by 0.6 to 1.2 V, depending on the layer, so only the mean of many is a prediction. A state's shares are as our DFT code divides it among the atoms, and another division would give other shares.", "caution": "Some of these results are doubtful; see the notes after them.", "zero_of_the_shifts": "The blank only adds HfO₂ to HfO₂, which should shift nothing, yet its vacuum step lies 0.26 ± 0.05 V from that of the stack with no layer, for an unknown cause. So the zero of these shifts is unsure by about that much, and those from the blank were mostly more negative than the measured ones.", "threshold_shift_of_all_cells_V": {"mean": -0.954, "standard_error": 0.081, "cells": 128, "mean_from_the_stack_with_no_layer": -0.689}, "r2SCAN": {"vacuum_step_hafnia_less_silica_eV": -1.022, "slab_gap_eV": 4.376, "highest_filled_state_shares": {"O": 0.94, "Si": 0.03, "Hf": 0.0, "Ho": 0.0, "Sr": 0.02}, "lowest_empty_state_shares": {"O": 0.38, "Si": 0.0, "Hf": 0.61, "Ho": 0.0, "Sr": 0.0}, "threshold_shift_V": -0.755, "largest_force_left_eV_per_angstrom": 0.097, "dopants": {"Ho": {"effective_coordination_number": 5.38, "oxygen_bond_angstrom": 2.242, "share_of_its_oxygens_on_Si": 0.82, "share_of_its_oxygens_on_Hf": 0.18}, "Sr": {"effective_coordination_number": 5.2, "oxygen_bond_angstrom": 2.551, "share_of_its_oxygens_on_Si": 0.85, "share_of_its_oxygens_on_Hf": 0.35}}, "Si_O_Si_bridges": 38, "oxygens_on_one_Si": 20, "O_O_bonds": 0}, "structure_from_the_learned_potentials": {"cell_angstrom": [10.5, 10.5, 30.0], "elements": "O O Si O Si Si Si O O O O Si O O O O O O O Si O Si O Si O Si Si O O Si O Si O O O O O Si O O Si O Si Si O O Si O O O O Si Si O O O Si O Si O O O O O O O O Si O Si Si O O O O O Hf O O Hf Hf Hf O O Hf O O O O O Hf O O Hf Hf Hf Hf O O O O O Hf O Hf O O O Hf O O O O O O O Hf Hf Hf Hf Hf O Hf Hf O O O O O O Hf O O Hf O O O Hf O O Hf O O O O O Ho Sr O Sr Sr Ho O Sr O Sr O Sr O O O", "tags": "10101110010010010110101010010010010000111011101000000100111001110110001011212111111121122221121212111121122121122222111111212111111121111221111111111111111111111", "positions_angstrom": [[3.587, 1.477, 10.373], [4.858, 1.587, 7.958], [5.061, 6.946, 9.848], [4.294, 5.002, 7.037], [9.637, 9.04, 12.568], [0.18, 6.501, 11.727], [3.421, 4.959, 14.508], [9.667, 4.363, 6.441], [8.791, 8.791, 8.584], [9.682, 9.749, 14.021], [9.619, 6.216, 8.104], [8.195, 3.984, 7.062], [6.014, 8.032, 10.58], [8.882, 0.385, 5.49], [7.023, 5.058, 6.706], [6.603, 2.197, 10.193], [2.601, 3.229, 6.225], [8.707, 3.176, 11.243], [10.043, 7.402, 12.947], [2.325, 1.642, 6.326], [6.374, 9.807, 15.716], [7.65, 1.052, 6.336], [6.384, 2.312, 13.563], [9.894, 7.629, 8.841], [8.164, 8.934, 11.867], [5.708, 5.776, 7.294], [1.197, 8.036, 6.565], [10.23, 4.997, 12.068], [0.794, 8.129, 8.162], [0.125, 5.529, 7.011], [5.85, 9.947, 12.493], [8.999, 10.402, 8.59], [2.305, 1.253, 7.929], [6.794, 2.922, 16.059], [0.942, 1.291, 5.583], [7.701, 0.554, 7.888], [5.988, 5.991, 8.881], [3.509, 1.893, 8.836], [9.023, 1.049, 9.794], [9.42, 3.266, 13.855], [5.659, 2.832, 14.904], [0.524, 9.231, 5.712], [6.602, 8.567, 12.035], [3.241, 1.267, 14.591], [3.477, 8.502, 12.303], [8.339, 3.732, 8.659], [9.338, 5.944, 16.997], [3.242, 3.494, 8.845], [4.696, 9.592, 7.402], [5.389, 7.23, 6.632], [7.774, 2.646, 6.283], [4.857, 0.524, 6.7], [4.173, 8.086, 7.309], [3.688, 6.384, 13.692], [3.883, 7.493, 8.803], [3.593, 0.827, 5.717], [8.145, 2.504, 9.877], [6.396, 7.511, 13.245], [3.299, 6.948, 12.182], [1.544, 5.079, 7.671], [6.196, 0.616, 5.802], [0.678, 2.441, 11.937], [3.422, 8.12, 15.989], [10.089, 7.109, 10.362], [0.556, 6.672, 5.944], [1.806, 6.442, 11.729], [4.234, 6.163, 11.044], [10.387, 0.167, 6.07], [2.803, 8.039, 6.449], [2.924, 4.26, 7.44], [9.92, 3.346, 12.308], [10.269, 0.291, 7.68], [4.996, 2.917, 21.223], [8.476, 1.146, 21.721], [6.06, 4.668, 22.686], [7.595, 9.922, 20.056], [1.785, 6.414, 23.663], [4.981, 6.411, 21.261], [5.29, 0.893, 18.147], [1.491, 6.429, 20.098], [6.511, 2.681, 18.078], [3.348, 1.438, 17.733], [7.773, 6.202, 16.491], [8.486, 8.192, 21.719], [9.47, 1.165, 23.441], [7.476, 2.661, 19.989], [0.544, 1.067, 20.54], [6.058, 1.167, 22.694], [8.256, 2.915, 23.788], [3.114, 8.166, 23.625], [6.948, 6.42, 22.068], [2.983, 1.285, 19.792], [1.982, 3.033, 18.096], [1.785, 9.911, 23.667], [4.062, 8.186, 21.794], [6.948, 2.916, 22.069], [1.367, 2.89, 20.039], [8.254, 6.409, 23.784], [7.936, 8.373, 17.905], [4.717, 6.159, 17.887], [10.272, 6.455, 15.805], [2.225, 1.69, 15.811], [9.472, 4.666, 23.428], [10.068, 9.909, 18.957], [6.678, 9.944, 17.626], [3.11, 1.163, 23.614], [0.033, 2.907, 22.725], [4.558, 3.218, 17.82], [6.948, 9.917, 22.072], [8.431, 4.648, 21.595], [2.546, 6.421, 21.837], [8.253, 9.911, 23.794], [0.032, 6.413, 22.728], [0.032, 9.911, 22.736], [6.057, 8.167, 22.695], [0.745, 4.66, 24.501], [4.059, 4.657, 21.794], [4.026, 1.165, 21.747], [6.652, 6.667, 18.157], [8.927, 4.442, 19.472], [3.289, 4.763, 17.934], [7.052, 4.639, 18.528], [9.47, 8.166, 23.437], [8.948, 8.28, 19.677], [3.112, 4.667, 23.613], [5.436, 8.484, 18.319], [4.909, 4.25, 14.605], [2.511, 9.946, 21.781], [3.518, 1.873, 13.096], [0.388, 4.769, 20.284], [3.548, 8.021, 17.92], [4.993, 9.931, 21.245], [0.745, 1.166, 24.51], [9.021, 1.019, 19.722], [2.988, 4.692, 19.972], [4.624, 1.651, 15.443], [0.436, 8.095, 20.362], [1.784, 2.912, 23.661], [0.744, 8.16, 24.508], [7.379, 6.761, 20.052], [1.514, 9.893, 19.883], [9.929, 2.756, 19.23], [7.938, 1.11, 17.835], [2.51, 2.916, 21.81], [0.185, 9.502, 11.5], [2.069, 6.516, 18.185], [4.757, 8.778, 14.374], [8.202, 5.887, 14.073], [9.517, 6.461, 18.598], [8.157, 1.03, 14.722], [2.062, 0.163, 11.852], [5.442, 1.439, 11.787], [2.983, 10.198, 14.324], [0.717, 3.68, 15.609], [2.471, 9.942, 18.007], [1.043, 8.546, 15.341], [3.0, 8.187, 19.975], [2.536, 3.729, 11.457], [9.54, 4.372, 17.338], [2.839, 5.074, 16.007], [2.276, 4.212, 13.721]]}, "structure_after_r2SCAN": {"cell_angstrom": [10.5, 10.5, 30.0], "elements": "O O Si O Si Si Si O O O O Si O O O O O O O Si O Si O Si O Si Si O O Si O Si O O O O O Si O O Si O Si Si O O Si O O O O Si Si O O O Si O Si O O O O O O O O Si O Si Si O O O O O Hf O O Hf Hf Hf O O Hf O O O O O Hf O O Hf Hf Hf Hf O O O O O Hf O Hf O O O Hf O O O O O O O Hf Hf Hf Hf Hf O Hf Hf O O O O O O Hf O O Hf O O O Hf O O Hf O O O O O Ho Sr O Sr Sr Ho O Sr O Sr O Sr O O O", "tags": "10101110010010010110101010010010010000111011101000000100111001110110001011212111111121122221121212111121122121122222111111212111111121111221111111111111111111111", "positions_angstrom": [[3.575, 1.479, 10.358], [4.858, 1.587, 7.958], [5.082, 6.981, 9.824], [4.294, 5.002, 7.037], [9.67, 9.197, 12.34], [0.186, 6.604, 11.708], [3.396, 5.206, 14.348], [9.667, 4.363, 6.441], [8.791, 8.791, 8.584], [9.806, 10.036, 13.719], [9.619, 6.216, 8.104], [8.195, 3.984, 7.062], [6.027, 8.113, 10.482], [8.882, 0.385, 5.49], [7.023, 5.058, 6.706], [6.606, 2.244, 10.151], [2.601, 3.229, 6.225], [8.709, 3.25, 11.208], [10.089, 7.601, 12.864], [2.325, 1.642, 6.326], [6.297, 10.107, 15.523], [7.65, 1.052, 6.336], [6.354, 2.489, 13.413], [9.894, 7.629, 8.841], [8.166, 9.032, 11.735], [5.708, 5.776, 7.294], [1.197, 8.036, 6.565], [10.195, 5.125, 12.099], [0.794, 8.129, 8.162], [0.125, 5.529, 7.011], [5.86, 10.078, 12.355], [8.999, 10.402, 8.59], [2.305, 1.253, 7.929], [6.78, 3.269, 15.843], [0.942, 1.291, 5.583], [7.701, 0.554, 7.888], [5.988, 5.991, 8.881], [3.509, 1.893, 8.836], [9.019, 1.075, 9.782], [9.43, 3.342, 13.795], [5.636, 3.094, 14.717], [0.524, 9.231, 5.712], [6.603, 8.695, 11.917], [3.22, 1.535, 14.43], [3.431, 8.691, 12.125], [8.339, 3.732, 8.659], [9.314, 6.274, 16.772], [3.242, 3.494, 8.845], [4.696, 9.592, 7.402], [5.389, 7.23, 6.632], [7.774, 2.646, 6.283], [4.857, 0.524, 6.7], [4.173, 8.086, 7.309], [3.643, 6.659, 13.604], [3.883, 7.493, 8.803], [3.593, 0.827, 5.717], [8.152, 2.528, 9.862], [6.366, 7.671, 13.142], [3.276, 7.131, 12.07], [1.544, 5.079, 7.671], [6.196, 0.616, 5.802], [0.69, 2.587, 11.833], [3.418, 8.418, 15.797], [10.029, 7.094, 10.343], [0.556, 6.672, 5.944], [1.804, 6.563, 11.617], [4.25, 6.252, 11.04], [10.387, 0.167, 6.07], [2.803, 8.039, 6.449], [2.924, 4.26, 7.44], [9.924, 3.46, 12.257], [10.269, 0.291, 7.68], [4.996, 3.322, 20.967], [8.468, 1.538, 21.474], [6.049, 5.072, 22.44], [7.587, 10.31, 19.802], [1.774, 6.818, 23.417], [4.976, 6.813, 21.009], [5.296, 1.27, 17.947], [1.492, 6.813, 19.872], [6.51, 3.054, 17.856], [3.356, 1.808, 17.512], [7.762, 6.563, 16.255], [8.478, 8.598, 21.474], [9.459, 1.569, 23.194], [7.492, 3.042, 19.746], [0.545, 1.442, 20.307], [6.047, 1.571, 22.447], [8.245, 3.319, 23.541], [3.104, 8.57, 23.378], [6.937, 6.824, 21.822], [2.98, 1.679, 19.565], [1.982, 3.406, 17.862], [1.774, 10.315, 23.42], [4.057, 8.591, 21.561], [6.938, 3.32, 21.822], [1.367, 3.27, 19.807], [8.243, 6.813, 23.537], [7.94, 8.751, 17.656], [4.725, 6.531, 17.656], [10.279, 6.7, 15.58], [2.17, 1.942, 15.615], [9.461, 5.07, 23.182], [10.074, 10.29, 18.708], [6.659, 10.303, 17.428], [3.1, 1.567, 23.368], [0.023, 3.311, 22.478], [4.569, 3.592, 17.62], [6.938, 10.321, 21.825], [8.412, 5.046, 21.354], [2.549, 6.819, 21.604], [8.243, 10.315, 23.548], [0.022, 6.817, 22.481], [0.021, 10.315, 22.49], [6.047, 8.571, 22.449], [0.734, 5.064, 24.254], [4.056, 5.062, 21.565], [4.018, 1.569, 21.508], [6.653, 7.033, 17.933], [8.927, 4.807, 19.247], [3.309, 5.138, 17.74], [7.032, 5.023, 18.321], [9.459, 8.57, 23.19], [8.945, 8.662, 19.432], [3.102, 5.071, 23.366], [5.442, 8.847, 18.141], [4.893, 4.511, 14.386], [2.508, 10.343, 21.538], [3.517, 2.143, 12.95], [0.376, 5.159, 20.05], [3.559, 8.391, 17.72], [4.987, 10.336, 20.999], [0.734, 1.57, 24.264], [9.027, 1.398, 19.473], [2.97, 5.082, 19.755], [4.568, 1.975, 15.32], [0.422, 8.473, 20.12], [1.773, 3.316, 23.415], [0.733, 8.564, 24.262], [7.376, 7.162, 19.819], [1.512, 10.272, 19.642], [9.942, 3.131, 19.003], [7.944, 1.464, 17.586], [2.511, 3.313, 21.573], [0.164, 9.551, 11.173], [2.074, 6.893, 17.96], [4.753, 9.011, 14.212], [8.12, 6.045, 13.91], [9.492, 6.828, 18.348], [8.208, 1.266, 14.568], [1.945, 0.327, 11.779], [5.407, 1.54, 11.706], [3.032, 10.461, 14.142], [0.698, 3.955, 15.503], [2.501, 10.314, 17.794], [1.076, 8.706, 15.078], [2.983, 8.566, 19.752], [2.553, 3.877, 11.359], [9.471, 4.703, 17.13], [2.817, 5.358, 15.833], [2.247, 4.459, 13.573]]}, "notes_on_the_results": {"known_limit": "Where our DFT code holds a lanthanide's 4f shell in the core, it uses pslibrary's PAW files with an added f projector. That projector was set by agreement with VASP, so a repeat in VASP isn't wholly independent. "}, "run_times": ["melt and quench of 2 cells with the learned potential PET-MAD, 64 runs (161 atoms): 2,515 to 6,656 s each on 4 vCPUs (AMD EPYC, Intel Xeon).", "r²SCAN relaxation in our DFT code, 128 runs (161 atoms): 128 to 1,848 s each on 16 vCPUs (AMD EPYC, Intel Xeon).", "HSE06 single point in our DFT code, 4 runs (161 atoms): 502 to 836 s each on 16 vCPUs (AMD EPYC, Intel Xeon)."]}